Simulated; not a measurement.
{"formula": "NpB4", "space_group": "P4/mbm", "property": "Bader charges", "method": {"name": "r²SCAN, with Bader's analysis of the density", "program": "our DFT code", "known_error": "In our tests on over 100 crystals, our DFT code's and VASP's mean charges of an element differed by 0.01 e in the median, and by about 0.3 e at most, in perchlorates, where our DFT code's match a calculation with all the electrons."}, "notes": ["Sites are numbered by element in the order of the structure's list, and are given only where an element's atoms differ by 0.05 e or more.", "A Bader charge is not an oxidation state: in a salt it's usually smaller, and in an alloy it also counts how the atoms share the space.", "Our own script averages the atoms' charges, and gives any maximum of the density on a bond between two like atoms of a non-metal or metalloid to those atoms.", "Electrons between the atoms, as in an electride, count as an atom's unless the density has a maximum there.", "The values leave out spin–orbit coupling.", "The remaining notes are on the crystal's structure and ground state.", "A partly filled 5f shell has several states in r²SCAN, and a calculation can end in one that is up to 0.1 eV per atom above the lowest, with another gap and another ranking of the magnetic orders. In our tests, r²SCAN's volumes for metals with moments on uranium, plutonium or americium ran from 6% too small to 15% too large.", "The ground state's moments on neptunium are the spins alone, without the orbital moments that spin–orbit coupling brings. The real moments on neptunium, and their order, may be quite different, and in many such metals they vanish.", "DFT can miss strong correlation in the 5f bands of neptunium, so the real states at the Fermi level may be quite different.", "r²SCAN can give a metal moments that are too large, or that the real one lacks, and can choose the wrong order."], "structure": {"cell": {"a": 7.129, "c": 4.056}, "sites": [["Np", "4g", 0.1831, 0.6831, 0], ["B", "4e", 0, 0, 0.2021], ["B", "4h", 0.4127, 0.9127, 0.5], ["B", "8j", 0.0397, 0.1759, 0.5]], "relaxed_in": "r²SCAN", "starting_structure": "a calculated one from the Materials Project"}, "values": {"mean_charges_e": {"Np": 1.6, "B": -0.4}, "charges_of_unlike_sites_e": {"B1": -0.43, "B2": -0.27, "B3": -0.45}, "mean_basin_volumes_Å3": {"Np": 18.4, "B": 8.3}}, "ground_state": {"method": "r²SCAN", "program": "our DFT code", "energy_above_hull_meV_per_atom": 0, "magnetic_order": "antiferromagnetic"}, "run_times": {"this_property": ["Our DFT code, r²SCAN single point with Bader charges (40 atoms, 216 k-points, spin-polarised): 86 s on 16 vCPUs (AMD EPYC)."]}}